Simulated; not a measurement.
{"step": "MoO2Cl2* + H* → MoO2Cl* + HCl*", "face": "Mo₅Si₃(110)", "about": "Part of a network of reactions for the thermal atomic layer deposition of Mo5Si3 on itself. The slab was cut from the crystal at rev-vdW-DF2's lattice (a = 9.661, c = 4.905 Å), and is 6.8 Å thick, with its lowest 39% of atoms held and Si outermost. In rev-vdW-DF2 it had the lowest surface energy of 18 endings of 3 low-index faces that aren't polar, each in its smallest cell, at chemical potentials midway between those of the film's equilibria with its two neighbouring solids. In rev-vdW-DF2's tests of this slab with Cl, CO and an adatom, a finer k-mesh than the energies' moved an energy of adsorption by up to 0.01 eV (0.7%), a wider cell (where the site was the same) by 0.010 eV (0.5%), and more held layers by 0.11 eV (5.8%), where the percentages are of those energies' mean size.", "method": "Plane-wave PAW DFT in our DFT code. rev-vdW-DF2 made the structures and vibrations, from starts that learned potentials proposed, and r²SCAN+rVV10, optB88-vdW and RPBE are single points on those structures. optB88-vdW is close kin to rev-vdW-DF2, so their agreement shows little, and RPBE has no dispersion, so it binds large fragments too weakly. A star marks what is adsorbed. Each fragment is alone in its cell on a clean face, where a film that grows is crowded and rough. Energies are electronic, with no zero-point energy unless they say so. The slab is Mo30Si24, with its lowest 21 atoms held, in a cell of 1.01 nm² by 22.5 Å, with a dipole correction. Its k-mesh is 2×2 shifted for structures and 3×3 for energies, which are extrapolated from a Gaussian smearing of 0.2 eV. Each energy had a search for lower electronic states. rev-vdW-DF2's also tested for a magnet, and the other methods have spin only where it found one. Wavenumbers are with the slab held still, so by the reduced mass the stretch of a bond to one of its atoms is too low, by up to about half where that atom is much the lighter. Reactants and products are each at their lowest found, and apart, from runs that aren't among those timed here. For a metal complex that any cycle doses, a whole silane, H2, O2, O3 and N2O, that is only among the forms in which it lands from the gas. Atoms count as bonded within 1.22 times the sum of their covalent radii plus 0.1 Å, and hollows of different stacking aren't told apart.", "search": "The learned potential PET-MAD began 36 scans and 80 guesses with the bonds half made, and refined the lowest, which it also tried at 24 other places. Another learned potential climbed from 32 copies of the lowest tops. DFT tried 1 of the lowest paths, and a lower one may exist. Moves between sites and conformers are taken to be faster than the step. One calculator jumped between all these structures, which is the likely cause of any warning on its trajectory's energy.", "known_errors": ["Against 15 barriers of small molecules on Ru, Rh, Ir and NiAl, derived from measurements (three are those of functionals that match molecular beams, one of them RPBE), the mean absolute error was 0.41 eV (46% of the mean size) in rev-vdW-DF2, 0.50 (55%) in r²SCAN+rVV10, 0.35 (39%) in optB88-vdW and 0.16 (18%) in RPBE. On average rev-vdW-DF2 put the 7 from the gas 0.56 eV (77%) too low, the 5 splittings on the surface 0.29 eV (31%) too low and the 3 recombinations 0.28 eV (22%) too high. In rev-vdW-DF2, 29 differences between them of over 0.2 eV (0.87 on average) were 58% off, and 86% had the right sign. So rev-vdW-DF2 missed our pass mark (0.2 eV and 25%, with differences under 50% off and 85% right in sign). RPBE met it. Trends between faces are barely tested. No measured case had a halogen, a precursor or a large ligand, or was on Mo or a silicide.", "In all 26 whole reactions that were checked against tabulated enthalpies (of metal halides, carbonyls and RuO₄), all four methods put the way from the gaseous precursor to the film too far uphill, by a mean 1.6 to 1.9 eV a molecule (47% to 57% of the mean size). Their spread doesn't show this error, and how it's shared among the steps is unknown.", "A random 162 steps were searched again on PET-MAD alone, about three times as hard and from another seed. In rev-vdW-DF2 its top was over 0.1 eV lower (about 14% of a typical barrier) in 24, and that much higher in 11. Only 10 of the lower ones were converged saddles that lead to the products, and those were at most 0.5 eV lower.", "As a test of the program alone, VASP made r²SCAN+rVV10 single points on the same structures for 1099 steps of smaller fragments without spin. Its barriers differed from our DFT code's by a mean 0.004 eV (0.6% of their mean size), and by at most 0.03."], "outcome": "The top is a saddle that was converged on DFT's forces, with a negative curvature along its mode. DFT relaxations from its two sides gave the structures before and after it. Those could stop at 0.05 eV/Å, so either may be a shelf and no true minimum.", "top_above_the_reactants_eV": {"rev-vdW-DF2": 1.61, "r²SCAN+rVV10": 1.63, "optB88-vdW": 1.54, "RPBE": 1.22, "range": "0.41 eV, 27% of their mean size (0.09 eV without RPBE)"}, "reaction_energy_eV": {"rev-vdW-DF2": 1.12, "r²SCAN+rVV10": 1.29, "optB88-vdW": 1.09, "RPBE": 0.74, "range": "0.55 eV, 52% of their mean size (0.20 eV without RPBE)", "signs": "agree"}, "rates": {"about": "By transition-state theory, at kT/h over the highest in free energy of the top and the two sides, with no tunnelling, diffusion or count of equivalent paths. Where two fragments meet, a constant is per site, and is to be multiplied by both coverages. The adsorbate's atoms vibrate harmonically on a rigid slab, with imaginary modes and those under 50 cm⁻¹ raised to that, which understates the entropy of what is loosely bound.", "°C": [200, 300, 400], "forward": {"rev-vdW-DF2_zero_point_change_to_the_top_eV": -0.05, "rev-vdW-DF2_prefactor_over_the_top_at_300_°C_per_s": "8.2e+14", "log10_rate_constant_per_s": {"rev-vdW-DF2": [-1.8, 1.2, 3.4], "r²SCAN+rVV10": [-2.1, 1.0, 3.1], "optB88-vdW": [-1.1, 1.8, 3.8], "RPBE": [2.3, 4.6, 6.2], "range": [4.4, 3.6, 3.1], "range_without_RPBE": [1.0, 0.8, 0.7]}}, "backward": {"rev-vdW-DF2_zero_point_change_to_the_top_eV": -0.01, "rev-vdW-DF2_prefactor_over_the_top_at_300_°C_per_s": "8.8e+12", "log10_rate_constant_per_s": {"rev-vdW-DF2": [7.8, 8.7, 9.4], "r²SCAN+rVV10": [9.3, 10.0, 10.4], "optB88-vdW": [8.2, 9.0, 9.6], "RPBE": [7.9, 8.8, 9.4], "range": [1.5, 1.3, 1.0], "range_without_RPBE": [1.5, 1.3, 1.0]}}}, "in_rev-vdW-DF2": {"apart": {"MoO2Cl2*": "Mo to 3 Mo and 3 Si; Cl to 2 Mo (×2); O to 1 Si (×2)", "H*": "H to 2 Mo", "MoO2Cl*": "Mo to 3 Mo and 3 Si; Cl to 2 Mo; O to 1 Si; O to 2 Mo", "HCl*": "no bond to the slab"}, "along_the_path": {"before": {"eV_against_the_top_on_the_structures_mesh": -0.94, "parting_Mo1–Cl2_Å": 2.31, "forming_Cl2–H6_Å": 2.85, "bonded": "Mo to 3 Mo and 3 Si; O to 2 Mo and 1 Si (×2); H to 1 Si"}, "top": {"eV_against_the_top_on_the_structures_mesh": 0.0, "parting_Mo1–Cl2_Å": 3.52, "forming_Cl2–H6_Å": 1.3, "bonded": "Mo to 3 Mo and 3 Si; O to 2 Mo and 1 Si (×2)"}, "after": {"eV_against_the_top_on_the_structures_mesh": -0.06, "parting_Mo1–Cl2_Å": 4.77, "forming_Cl2–H6_Å": 1.31, "bonded": "Mo to 3 Mo and 3 Si; O to 2 Mo and 1 Si (×2)"}}, "at_the_top": {"bonds_to_the_slab_Å": {"Mo1–Si(s)": [2.39, 2.45, 2.6], "Mo1–Mo(s)": [2.95, 3.02, 3.16], "O4–Si(s)": [1.79], "O4–Mo(s)": [2.12, 2.14], "O5–Si(s)": [1.79], "O5–Mo(s)": [2.14, 2.21]}, "own_bonds_Å": {"Mo1–Cl3": 2.28, "Mo1–O4": 2.37, "Mo1–O5": 2.15, "Cl2–H6": 1.3}, "bader_charge_e": -2.31, "bader_charges_e": {"Mo1": 0.89, "Cl2": -0.29, "Cl3": -0.49, "O4": -1.33, "O5": -1.35, "H6": 0.26}, "work_function_eV": {"clean": 4.92, "with_it": 5.29}, "d_band_centre_of_the_bonded_atoms_when_clean_eV": -0.34, "largest_move_of_a_slab_atom_Å": 0.22, "wavenumbers_cm-1": "30i 37 46 65 69 111 136 163 192 269 324 357 364 395 411 449 458 2678", "structure_Å": "Mo1 0.00 0.00 0.89; Cl2 2.63 -1.19 2.90; Cl3 -0.71 0.44 3.02; O4 0.08 2.26 0.19; O5 2.00 0.39 0.18; H6 3.37 -1.44 1.86; Mo(s) -0.54 -0.44 -1.98; Si(s) 1.12 1.40 -0.99; Mo(s) 1.92 -1.43 -0.94; Mo(s) -1.70 1.94 -0.93; Si(s) -2.24 -0.51 0.04; Si(s) -0.49 -2.19 0.09; Mo(s) 0.22 4.04 -0.99; Mo(s) 3.85 0.65 -0.99"}}, "run_times": ["a search for a fragment's poses with the learned potential PET-MAD (59 atoms): 683 s on 16 vCPUs (AMD EPYC).", "a search for a step's saddles with the learned potential PET-MAD (60 atoms): 3,047 s on 16 vCPUs (AMD EPYC).", "rev-vdW-DF2 search for a saddle and its ends in our DFT code, with the learned potential PET-MAD choosing the steps (60 atoms): 492 s on 16 vCPUs (AMD EPYC).", "rev-vdW-DF2 relaxation of a slab in our DFT code (54 atoms): 20 s on 16 vCPUs (AMD EPYC).", "rev-vdW-DF2 single point on a slab in our DFT code, with a search for lower electronic states, 3 runs (54 to 60 atoms): 14 to 176 s each on 16 vCPUs (AMD EPYC, Intel Xeon).", "r²SCAN+rVV10 single point on a slab in our DFT code, with a search for lower electronic states, 2 runs (54 to 60 atoms): 105 to 277 s each on 16 vCPUs (Intel Xeon).", "optB88-vdW single point on a slab in our DFT code, with a search for lower electronic states, 2 runs (54 to 60 atoms): 19 to 54 s each on 16 vCPUs (AMD EPYC, Intel Xeon).", "RPBE single point on a slab in our DFT code, with a search for lower electronic states, 2 runs (54 to 60 atoms): 16 to 24 s each on 16 vCPUs (AMD EPYC).", "searches for saddles and their ends with a learned potential, and not DFT (60 atoms): 39 s on one shared H100.", "rev-vdW-DF2 force constants of an adsorbate by finite differences in our DFT code (60 atoms): 552 s on 16 vCPUs (Intel Xeon)."]}